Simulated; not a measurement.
{"formula": "Fe2N", "space_group": "P-31m", "property": "phonon-limited electrical resistivity", "method": {"name": "An attempt at harmonic phonons and their coupling to each spin's electrons by linear response in PBEsol, without spin–orbit coupling, and then at the Boltzmann equation with the spins held as they came out, whose result our own script scales to the converged plasma energies", "program": "dft"}, "notes": ["Magnons and disorder of the spins are left out. They add to the resistivity and mix the two spins' currents, the more so the nearer the ordering temperature is, which isn't calculated here.", "These numbers are for spins that are held in order, which can itself make directions differ. If the real crystal orders only below 300 K, or not at all, then at 300 K its current isn't polarised, and any disordered moments may scatter more than the phonons do.", "It's in PBEsol since we don't run r²SCAN's linear response on magnets.", "The remaining notes are on the crystal's structure and ground state.", "r²SCAN can give a metal moments that are too large, or that the real one lacks, and can choose the wrong order."], "caution": "Some of these results are doubtful; see the notes after them.", "values": {"resistivity_300K_microohm_cm": null}, "structure": {"cell": {"a": 4.902, "c": 4.362}, "sites": [["Fe", "6k", 0.3426, 0, 0.2384], ["N", "1a", 0, 0, 0], ["N", "2d", "1/3", "2/3", 0.5]], "relaxed_in": "r²SCAN", "starting_structure": "a calculated one from the Materials Project"}, "ground_state": {"method": "r²SCAN", "program": "dft", "energy_above_hull_meV_per_atom": 108, "magnetic_order": "ferrimagnetic", "kind_of_order_is_decided_in_this_method": false}, "notes_on_the_results": {"notes": ["No value is given. PBEsol loses or turns 55% of its moments, so the response would be of another state than the ground state's. Either state may be the real one.", "The run's numbers follow all the same. They may be far off.", "The DFT code relaxed the crystal again in PBEsol, starting from the ground state's magnetic order, where its volume is 12.3% smaller and its cell's proportions change by 7%. The moments within its atoms' spheres are 55% below the ground state's, and its net moment is 0.81 μB per formula unit, against the ground state's 1.89. Linear response gave its harmonic phonons and their coupling to each spin's electrons, on a mesh that stands for a supercell 13 Å wide.", "With the spins held as they came out, the Boltzmann equation gives a perfect crystal 86.4 μΩ cm from phonons at 300 K, as the inverse of its mean conductivity. Its principal values are 74.3, 92.7 and 95.4. The mean free path, weighted by the current, is 1.63 nm. That is so short that a real crystal's resistivity would begin to saturate.", "Carriers, in PBEsol: those of the majority spin have a plasma energy of 2.01 eV and 0.43 states per eV per atom, with λ = 0.57 and λ_tr = 0.55. Those of the minority have a plasma energy of 1.99 eV and 0.61 states per eV per atom, with λ = 0.95 and λ_tr = 0.93. λ_tr counts each collision by how much it turns the current.", "By Ziman's formula, each spin's conductivity goes as its plasma energy squared over λ_tr. If only phonons scatter, and no collision flips a spin, the current's spin polarisation is then +27% in the mean over directions, and runs from +16% to +38% with the direction.", "By Drude's formula, the resistivity is scaled from the plasma energies on the Fermi surface's mesh to the converged ones. On half as many points along each axis of that mesh, it differs by up to 1%. For any spin that carries much of the current, the full mesh's density of states is within 3% of the converged one. The phonons' own mesh wasn't refined. The phonons were calculated directly at none of the wavevectors that would double the primitive cell, so an instability there could be missed.", "The remaining notes are on the crystal's structure and ground state.", "The magnetic order is undecided, since the lowest states are too close to rank with confidence.", "In its magnetic order, a distortion strains the crystal by up to 2.9% and shifts atoms by up to 0.07 Å, which is averaged out in the structure that is given."], "on_the_method": {"known_error": "It leaves out magnons and disorder of the spins, and in our tests it gave 0.24 to 0.79 times the measured resistivities of seven magnets that are ordered at 300 K, and Fe's current a polarisation of 21%, against 77% measured in a film (arXiv:2412.20531). Those runs had passed the checks that this one failed."}}, "run_times": {"this_property": ["PBEsol single point (9 atoms, 96 k-points, spin-polarised): 9 s on 4 vCPUs (AMD EPYC).", "PBEsol single point (9 atoms, 1,152 k-points, spin-polarised): 13 s on 16 vCPUs (AMD EPYC).", "PBEsol relaxation, 2 runs (9 atoms, spin-polarised): 13 s (512 k-points, 6 steps) and 21 s (432 k-points, 9 steps) on 16 vCPUs (AMD EPYC).", "PBEsol DFPT electron–phonon coupling with its ground state and Boltzmann resistivity (9 atoms, 9×9×9 k-mesh, 3×3×3 q-mesh, 20×20×20 fine k- and q-mesh, spin-polarised): 1.7 h on 60 vCPUs (AMD EPYC).", "Together these used 100 vCPU-hours."]}}